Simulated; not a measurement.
{"formula": "Ba3Gd2P4S16", "space_group": "Pbcn", "property": "relaxed structure and ground state", "method": {"name": "r²SCAN+D3", "program": "dft", "in_general": "The crystal is relaxed with density functional theory in a plane-wave PAW code, using r²SCAN+D3, with spin. That is r²SCAN, a meta-GGA functional, with the D3(BJ) correction for dispersion forces. DFT starts from a learned potential's guess (PET-MAD or PET-OMat) where that lies near the starting structure, and from the starting structure too where the guess goes far. A few collinear magnetic orders are tried wherever a moment survives, and the relaxation keeps the starting symmetry unless such an order lowers it. All this is at 0 K, for perfectly ordered crystals, without zero-point energy, spin–orbit coupling or a Hubbard U. D3 adds an attraction between pairs of atoms, whose strength goes by their elements and their numbers of neighbours. It is used with Becke–Johnson damping and without its three-body term. D4 has one, but its pair terms differ too, since they depend on charges and have other fitted numbers. In the binding between layers, chains or molecules, that difference outweighed the triples in about half of 38 crystals that we compared. For some elements the pairs' strength can change abruptly with the number of neighbours, which put steps of up to 75 meV per atom in the energies of their measured crystals as we scaled the cells. Such steps turned up with Cr, Mn, Fe, Co, Ni, Ge, Mo, Tc, Ru, Pd, In, Sn, W, Re, Tl and Pb, though seldom with some of them."}, "structure": {"cell": {"a": 19.126, "b": 10.268, "c": 12.652}, "sites": [["Ba", "4c", 0, 0.119, 0.25], ["Ba", "8d", 0.2282, 0.2133, 0.6119], ["Gd", "8d", 0.0741, 0.3707, 0.8877], ["P", "8d", 0.1036, 0.4959, 0.1398], ["P", "8d", 0.1309, 0.0583, 0.9527], ["S", "8d", 0.0169, 0.3874, 0.1006], ["S", "8d", 0.0316, 0.1161, 0.915], ["S", "8d", 0.0696, 0.3181, 0.668], ["S", "8d", 0.1461, 0.0664, 0.1141], ["S", "8d", 0.1497, 0.1211, 0.3959], ["S", "8d", 0.1534, 0.4336, 0.2694], ["S", "8d", 0.1695, 0.4942, 0.5147], ["S", "8d", 0.1932, 0.2033, 0.8879]], "relaxed_in": "r²SCAN+D3", "starting_structure": "a measured one from the Crystallography Open Database", "before_relaxation": {"space_group": "Pbcn", "cell": {"a": 19.127, "b": 10.28, "c": 12.648}, "sites": [["Ba", "4c", 0, 0.1196, 0.25], ["Ba", "8d", 0.2279, 0.2108, 0.6111], ["Gd", "8d", 0.0737, 0.3714, 0.8871], ["P", "8d", 0.1032, 0.4957, 0.1396], ["P", "8d", 0.131, 0.0597, 0.9517], ["S", "8d", 0.0167, 0.3871, 0.1005], ["S", "8d", 0.032, 0.1165, 0.9139], ["S", "8d", 0.0699, 0.3188, 0.6674], ["S", "8d", 0.1464, 0.0685, 0.1126], ["S", "8d", 0.1505, 0.1185, 0.3946], ["S", "8d", 0.1529, 0.4325, 0.2688], ["S", "8d", 0.1688, 0.4931, 0.5148], ["S", "8d", 0.193, 0.205, 0.8859]]}}, "values": {"volume_Å3_per_atom": 24.85, "density_g_per_cm3": 3.64, "formation_energy_eV_per_atom": -1.397, "band_gap_eV": 2.6, "least_direct_gap_eV": 2.6, "magnetic_order": "antiferromagnetic", "net_spin_moment_μB_per_formula_unit": 0.0, "largest_atomic_spin_moment_μB": 6.97}, "measured": ["The calculation began from the structure of COD 4000672 (Klawitter et al., Chemistry of Materials, 2005, doi:10.1021/cm051860n)."], "notes_on_the_results": {"notes": ["Relaxed Ba₃Gd₂P₄S₁₆: space group Pbcn, 100 atoms in the primitive cell, 24.85 Å³ per atom, 3.64 g/cm³", "Neighbours: Ba1 has 8 S at 3.25 to 3.41 Å. Ba2 has 9 S at 3.23 to 3.56 Å. Gd has 8 S at 2.76 to 3.04 Å. P1 and P2 have 4 S at 2.00 to 2.08 Å. S1 and S3 have 1 P at 2.05 to 2.06 Å, 2 Gd at 2.83 to 3.04 Å and 1 Ba at 3.29 to 3.36 Å. S2 and S6 have 1 P at 2.00 to 2.05 Å, 1 Gd at 2.76 to 2.93 Å and 1 Ba at 3.25 to 3.37 Å. S4 has 1 P at 2.06 Å and 3 Ba (1 at 3.27, 1 at 3.30 and 1 at 3.32 Å). S5 has 1 P at 2.01 Å and 2 Ba at 3.26 and 3.41 Å. S7 and S8 have 1 P at 2.03 to 2.08 Å, 1 Gd at 2.80 to 2.85 Å and 2 Ba at 3.23 to 3.56 Å. The shortest Ba–P distance is 3.84 Å.", "Formation energy: −1.397 eV per atom, from bcc Ba (space group Im-3m), ferromagnetic hcp Gd (space group P6_3/mmc), black P (space group Cmce; measured enthalpies usually start from red P or else from white P, which lies higher) and orthorhombic S₈ (space group Fddd).", "Magnetism: undecided, since the lowest states are too close to rank with confidence. One has a net moment of 7.0 μB per formula unit, and the results here are for another, which is antiferromagnetic, with no net moment. Spins are parallel out to 4.49 Å, and opposed in all of the Gd–Gd pairs at 4.81 Å. The spins form alternating (010) layers, 2.5 to 2.7 Å apart. The moments within atomic spheres, whose radii are about 0.4 of each atom's shortest bond and so grow with it, are Gd ±6.97 μB. A doubled cell would be over our limit of 160 atoms, so spins that are one cell apart were parallel in every start.", "This is the lowest state found from 25 collinear starts. On the structure relaxed from parallel spins, rougher runs with fewer k-points give the states these energies in meV per Gd, by the share of Gd–Gd pairs that are opposed: this order (none at 4.49 Å, all at 4.81 Å and none at 8.46 Å), −0.2; none at 4.49 Å, all at 4.81 Å and all at 8.46 Å, −0.2; none at 4.49 Å, half at 4.81 Å and half at 8.46 Å, −0.1; 1/4 at 4.49 Å, 3/4 at 4.81 Å and 1/4 at 8.46 Å, −0.1; parallel, 0; all at 4.49 Å, none at 4.81 Å and none at 8.46 Å, +0.1. With the full k-points, and relaxed only where that promised a gain, this state lies 0.2 meV per Gd below parallel spins. Relaxing this order promised next to no gain, so its structure is the one to which the parallel start relaxed. The list leaves out further states, from −0.1 up.", "Band gap (r²SCAN+D3): 2.60 eV, direct, at a point near k = (0, 0, 0.17). The conduction bands are as low at a point near k = (0.08, 0.25, 0.17), to within 0.01 eV. Here k is in the reciprocal axes of the conventional cell."]}, "run_times": {"this_calculation": ["The learned potential PET-OMat, first guess at the structure, which DFT may not use (100 atoms): 11 s on 4 vCPUs (AMD EPYC).", "r²SCAN+D3 single point, 29 runs (100 atoms, spin-polarised): from 37 s (4 k-points, light settings) to 11 min (18 k-points) on 16 vCPUs (Intel Xeon), summing to 58 min.", "r²SCAN+D3 relaxation (100 atoms, 4 k-points, spin-polarised, 7 steps): 5.5 min on 16 vCPUs (Intel Xeon).", "r²SCAN+D3 single point with band energies, 2 runs (100 atoms, 18 k-points, spin-polarised): 12 min (bands at 20 k-points) and 16 min (bands at 28 k-points) on 16 vCPUs (Intel Xeon).", "s-dftd3, D3 dispersion energies at several volumes (100 atoms): 1 s on 4 vCPUs (AMD EPYC).", "Together these used 25 vCPU-hours."]}}